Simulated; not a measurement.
{"formula": "Cu3VSe2S2", "space_group": "Cmm2", "property": "large polarons", "method": {"name": "r²SCAN, by Fröhlich's model and Feynman's solution of it, from the band masses, the Born charges and the vibrations at Γ", "program": "dft", "known_error": "In our tests on six simple semiconductors and halides, the electrons' coupling lay within 20% of the value that follows from measurements in five (listed by Devreese, arXiv:cond-mat/0004497) and was half of it in CuCl (whose measured phonon we took from memory), and holes, edges of d or f bands and compounds of Pb, Bi or Po weren't tested."}, "notes": ["Spin–orbit coupling is left out. Where an edge is made of the levels of Se, other than s levels, it can change that carrier's mass severalfold, and the other values change with the mass.", "Masses are in electron masses, at the polar phonons' energy from each band edge, and α is the Fröhlich coupling. The model leaves out short-range forces, which can trap a carrier whatever its α.", "Here k is in the reciprocal vectors of the cell that is given.", "The remaining notes are on the crystal's structure and ground state.", "r²SCAN puts Cu's and Ag's filled d levels too high, so such a compound's gap is typically 0.6 to 1.1 eV too narrow, and can close."], "caution": "Some of these results are doubtful; see the notes after them.", "structure": {"cell": {"a": 7.615, "b": 7.886, "c": 5.475}, "sites": [["Cu", "2a", 0, 0, 0], ["Cu", "4c", 0.25, 0.25, 0.4821], ["V", "2a", 0, 0, 0.4928], ["Se", "4d", 0.2524, 0, 0.7372], ["S", "4e", 0, 0.2274, 0.258]], "relaxed_in": "r²SCAN", "starting_structure": "a calculated one from the Materials Project"}, "values": {"electron_frohlich_coupling": null, "electron_polaron_binding_meV": null, "electron_polaron_mass_m_e": null, "hole_frohlich_coupling": 0.114, "hole_polaron_binding_meV": 4.0, "hole_polaron_mass_m_e": 0.79, "mean_longitudinal_polar_phonon_meV": 35}, "ground_state": {"method": "r²SCAN", "program": "dft", "energy_above_hull_meV_per_atom": 0, "magnetic_order": "none"}, "notes_on_the_results": {"notes": ["ε∞ is 7.31 and ε₀ is 7.69, and 1/ε∞ − 1/ε₀, as a mean over directions, is 0.00671. The longitudinal polar modes that screen most lie between 21 and 55 meV.", "Electrons, at the zone-boundary point k = (0, 0, 0.5): the conductivity mass is 1.8, and α uses ⟨√m⟩² = 1.8. Summed over the polar modes, α is 0.18, and with a mean phonon of 35 meV the length √(ħ/2mω) is 7.8 Å. The polaron is bound by 6.4 meV, and its mass is 1.9. None of these numbers for the electrons counts as a value, since in r²SCAN another valley at the zone-boundary point k = (0.5, 0.5, 0), or a flat stretch of the band, lies within 0.05 eV of their edge, and the model leaves that out.", "Holes, at the zone-boundary point k = (0, 1, 0.5): the conductivity mass is 0.77, and α uses ⟨√m⟩² = 0.71, over 2 bands. Summed over the polar modes, α is 0.11, and with a mean phonon of 35 meV the length √(ħ/2mω) is 12.3 Å. The polaron is bound by 4.0 meV, and its mass is 0.79.", "Each band within 0.12 eV of an edge is calculated out to 0.4 Å⁻¹ from it, and interpolated smoothly between the calculated directions. The conductivity mass is from the carriers' mean squared speed in those bands, by Boltzmann's weights. Their kT is set to two fifths of the phonons' energy, so that a parabolic band's current would be carried at that energy.", "For the coupling and the range of masses, a band is taken as a parabola in each direction, which understates α and the polaron's mass where it flattens further out. Where it doesn't reach the phonons' energy, the parabola is fitted where it comes nearest to that, and is rough. In the coupling, a split-off band counts by its Boltzmann factor at 300 K, or is left out if it's over 0.04 eV away and flat in some direction. A polaron's mass is the conductivity mass times the factor that Feynman's whole solution gives for the ellipsoid that best fits its band.", "With so narrow a calculated gap, ε∞ and a light band's mass can be far off, and the polarons' values with them."]}, "run_times": {"this_property": ["r²SCAN DFPT Γ-point phonons, permittivity and Born charges with their ground state (8 atoms, 128 k-points, further k-points of its own for the field's response): 32 s on 16 vCPUs (AMD EPYC).", "r²SCAN single point with band energies, 5 runs (8 atoms, 54 k-points): from 9 s (bands at 5 k-points) to 17 s (bands at 56 k-points) on 4 vCPUs (AMD EPYC), summing to 61 s.", "Together these used 13 vCPU-minutes."]}}